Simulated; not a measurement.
{"formula": "Na2H2P2O6·6H2O", "space_group": "C2/c", "property": "infrared spectrum", "method": {"name": "r²SCAN+rVV10, from the harmonic vibrations at Γ and the Born charges, with the response to a field in r²SCAN", "program": "dft", "known_error": "In our tests of r²SCAN on 200 measured infrared and Raman lines of 41 crystals, half of the frequencies were within 1.6% and nine in ten within 7%, soft ones worst, but no intensity was compared with a measurement."}, "notes": ["By symmetry, the optical modes are 45Ag + 45Bg, seen in Raman spectra alone; and 44Au + 43Bu, seen in infrared spectra alone.", "Only a few kinds of bond are examined in naming a mode's motion, so it may also stretch others.", "The lines are at their harmonic, transverse frequencies. Stability away from Γ wasn't calculated. Intensities are areas, averaged over directions and for a mole of the formula as it's written. A relative one has the largest as 100, and is null where symmetry forbids the line. Brackets give the direction of the field that is absorbed. Only the main shares of the kinetic energy are given.", "The remaining notes are on the crystal's structure and ground state.", "The gap in r²SCAN+rVV10 is typically 20 to 30% too narrow, by our tests."], "caution": "Some of these results are doubtful; see the notes after them.", "values": {"infrared_active_lines": 87, "strongest_line_cm-1": 2676, "its_intensity_km_per_mol": 7080, "total_intensity_km_per_mol": 30452, "highest_polar_longitudinal_frequency_cm-1": 3645, "lines": [{"frequency_cm-1": 66, "symmetry": "Bg", "relative_intensity": null, "raman_active": true, "kinetic_energy": "O 56%, P 20%, Na 20%"}, {"frequency_cm-1": 72, "symmetry": "Bg", "relative_intensity": null, "raman_active": true, "kinetic_energy": "O 77%, P 17%", "motion": "shifts HPO₃ groups"}, {"frequency_cm-1": 73, "symmetry": "Ag", "relative_intensity": null, "raman_active": true, "kinetic_energy": "O 56%, Na 29%"}, {"frequency_cm-1": 75, "symmetry": "Bu (⊥ b)", "relative_intensity": 0, "raman_active": false, "kinetic_energy": "O 80%, P 16%", "motion": "shifts HPO₃ groups"}, {"frequency_cm-1": 78, "symmetry": "Ag", "relative_intensity": null, "raman_active": true, "kinetic_energy": "O 63%, P 20%"}, {"frequency_cm-1": 90, "symmetry": "Au (∥ b)", "relative_intensity": 0, "raman_active": false, "kinetic_energy": "O 57%, Na 28%"}, {"frequency_cm-1": 96, "symmetry": "Bg", "relative_intensity": null, "raman_active": true, "kinetic_energy": "O 63%, P 18%"}, {"frequency_cm-1": 100, "symmetry": "Au (∥ b)", "relative_intensity": 0, "raman_active": false, "kinetic_energy": "O 82%", "motion": "shifts H₂O groups"}, {"frequency_cm-1": 111, "symmetry": "Bu (⊥ b)", "relative_intensity": 0, "raman_active": false, "kinetic_energy": "O 55%, Na 30%"}, {"frequency_cm-1": 114, "symmetry": "Ag", "relative_intensity": null, "raman_active": true, "kinetic_energy": "O 75%, Na 16%", "motion": "shifts H₂O groups"}, {"frequency_cm-1": 115, "symmetry": "Au (∥ b)", "relative_intensity": 0, "raman_active": false, "kinetic_energy": "O 66%, Na 28%"}, {"frequency_cm-1": 120, "symmetry": "Bg", "relative_intensity": null, "raman_active": true, "kinetic_energy": "O 63%, Na 24%"}, {"frequency_cm-1": 124, "symmetry": "Ag", "relative_intensity": null, "raman_active": true, "kinetic_energy": "O 60%, Na 32%"}, {"frequency_cm-1": 126, "symmetry": "Ag", "relative_intensity": null, "raman_active": true, "kinetic_energy": "O 77%, Na 16%"}, {"frequency_cm-1": 126, "symmetry": "Au (∥ b)", "relative_intensity": 0, "raman_active": false, "kinetic_energy": "O 76%, Na 16%", "motion": "shifts H₂O groups"}, {"frequency_cm-1": 128, "symmetry": "Au (∥ b)", "relative_intensity": 0, "raman_active": false, "kinetic_energy": "O 69%, Na 25%"}, {"frequency_cm-1": 129, "symmetry": "Bu (⊥ b)", "relative_intensity": 0, "raman_active": false, "kinetic_energy": "O 89%", "motion": "shifts H₂O groups"}, {"frequency_cm-1": 132, "symmetry": "Bg", "relative_intensity": null, "raman_active": true, "kinetic_energy": "O 81%", "motion": "shifts H₂O groups"}, {"frequency_cm-1": 139, "symmetry": "Bu (⊥ b)", "relative_intensity": 0, "raman_active": false, "kinetic_energy": "O 85%"}, {"frequency_cm-1": 142, "symmetry": "Ag", "relative_intensity": null, "raman_active": true, "kinetic_energy": "O 85%", "motion": "shifts H₂O groups"}, {"frequency_cm-1": 146, "symmetry": "Bg", "relative_intensity": null, "raman_active": true, "kinetic_energy": "O 91%", "motion": "shifts H₂O groups"}, {"frequency_cm-1": 150, "symmetry": "Bg", "relative_intensity": null, "raman_active": true, "kinetic_energy": "O 73%, Na 16%", "motion": "shifts H₂O groups"}, {"frequency_cm-1": 151, "symmetry": "Bu (⊥ b)", "relative_intensity": 0, "raman_active": false, "kinetic_energy": "O 94%", "motion": "shifts H₂O groups"}, {"frequency_cm-1": 157, "symmetry": "Au (∥ b)", "relative_intensity": 0, "raman_active": false, "kinetic_energy": "O 83%", "motion": "shifts H₂O groups"}, {"frequency_cm-1": 158, "symmetry": "Ag", "relative_intensity": null, "raman_active": true, "kinetic_energy": "O 72%, Na 17%"}, {"frequency_cm-1": 167, "symmetry": "Bg", "relative_intensity": null, "raman_active": true, "kinetic_energy": "O 84%", "motion": "shifts H₂O groups"}, {"frequency_cm-1": 172, "symmetry": "Bu (⊥ b)", "relative_intensity": 0, "raman_active": false, "kinetic_energy": "O 52%, Na 42%"}, {"frequency_cm-1": 173, "symmetry": "Bg", "relative_intensity": null, "raman_active": true, "kinetic_energy": "O 72%, Na 17%", "motion": "shifts H₂O groups"}, {"frequency_cm-1": 178, "symmetry": "Bu (⊥ b)", "relative_intensity": 0, "raman_active": false, "kinetic_energy": "O 77%", "motion": "shifts H₂O groups"}, {"frequency_cm-1": 180, "symmetry": "Ag", "relative_intensity": null, "raman_active": true, "kinetic_energy": "O 86%", "motion": "shifts H₂O groups"}, {"frequency_cm-1": 181, "symmetry": "Au (∥ b)", "relative_intensity": 2, "raman_active": false, "kinetic_energy": "O 76%, Na 18%", "motion": "shifts H₂O groups"}, {"frequency_cm-1": 186, "symmetry": "Ag", "relative_intensity": null, "raman_active": true, "kinetic_energy": "O 89%", "motion": "turns HPO₃ groups"}, {"frequency_cm-1": 192, "symmetry": "Au (∥ b)", "relative_intensity": 0, "raman_active": false, "kinetic_energy": "O 92%", "motion": "turns HPO₃ groups"}, {"frequency_cm-1": 193, "symmetry": "Bu (⊥ b)", "relative_intensity": 0, "raman_active": false, "kinetic_energy": "O 89%", "motion": "shifts H₂O groups"}, {"frequency_cm-1": 195, "symmetry": "Bg", "relative_intensity": null, "raman_active": true, "kinetic_energy": "O 81%", "motion": "shifts H₂O groups"}, {"frequency_cm-1": 197, "symmetry": "Ag", "relative_intensity": null, "raman_active": true, "kinetic_energy": "O 75%, Na 17%", "motion": "shifts H₂O groups"}, {"frequency_cm-1": 198, "symmetry": "Bu (⊥ b)", "relative_intensity": 0, "raman_active": false, "kinetic_energy": "O 79%", "motion": "shifts H₂O groups"}, {"frequency_cm-1": 199, "symmetry": "Bg", "relative_intensity": null, "raman_active": true, "kinetic_energy": "O 75%, Na 18%", "motion": "shifts H₂O groups"}, {"frequency_cm-1": 208, "symmetry": "Ag", "relative_intensity": null, "raman_active": true, "kinetic_energy": "O 51%, Na 45%"}, {"frequency_cm-1": 212, "symmetry": "Au (∥ b)", "relative_intensity": 0, "raman_active": false, "kinetic_energy": "O 69%, Na 24%", "motion": "shifts H₂O groups"}, {"frequency_cm-1": 217, "symmetry": "Bg", "relative_intensity": null, "raman_active": true, "kinetic_energy": "O 62%, Na 32%", "motion": "shifts H₂O groups"}, {"frequency_cm-1": 218, "symmetry": "Au (∥ b)", "relative_intensity": 0, "raman_active": false, "kinetic_energy": "Na 48%, O 48%"}, {"frequency_cm-1": 226, "symmetry": "Bu (⊥ b)", "relative_intensity": 0, "raman_active": false, "kinetic_energy": "O 53%, Na 41%"}, {"frequency_cm-1": 229, "symmetry": "Bu (⊥ b)", "relative_intensity": 0, "raman_active": false, "kinetic_energy": "O 50%, Na 43%"}, {"frequency_cm-1": 233, "symmetry": "Ag", "relative_intensity": null, "raman_active": true, "kinetic_energy": "O 55%, Na 39%"}, {"frequency_cm-1": 236, "symmetry": "Au (∥ b)", "relative_intensity": 1, "raman_active": false, "kinetic_energy": "O 54%, Na 41%"}, {"frequency_cm-1": 237, "symmetry": "Au (∥ b)", "relative_intensity": 1, "raman_active": false, "kinetic_energy": "O 85%", "motion": "shifts H₂O groups"}, {"frequency_cm-1": 241, "symmetry": "Bg", "relative_intensity": null, "raman_active": true, "kinetic_energy": "O 47%, Na 38%"}, {"frequency_cm-1": 246, "symmetry": "Ag", "relative_intensity": null, "raman_active": true, "kinetic_energy": "O 85%", "motion": "shifts H₂O groups"}, {"frequency_cm-1": 255, "symmetry": "Bg", "relative_intensity": null, "raman_active": true, "kinetic_energy": "O 81%"}, {"frequency_cm-1": 258, "symmetry": "Bu (⊥ b)", "relative_intensity": 2, "raman_active": false, "kinetic_energy": "O 67%, Na 22%"}, {"frequency_cm-1": 260, "symmetry": "Ag", "relative_intensity": null, "raman_active": true, "kinetic_energy": "O 63%, Na 33%"}, {"frequency_cm-1": 263, "symmetry": "Au (∥ b)", "relative_intensity": 0, "raman_active": false, "kinetic_energy": "O 81%", "motion": "shifts H₂O groups"}, {"frequency_cm-1": 268, "symmetry": "Bg", "relative_intensity": null, "raman_active": true, "kinetic_energy": "O 80%"}, {"frequency_cm-1": 271, "symmetry": "Bu (⊥ b)", "relative_intensity": 0, "raman_active": false, "kinetic_energy": "O 66%, Na 26%", "motion": "shifts H₂O groups"}, {"frequency_cm-1": 282, "symmetry": "Au (∥ b)", "relative_intensity": 0, "raman_active": false, "kinetic_energy": "O 61%, Na 32%"}, {"frequency_cm-1": 282, "symmetry": "Bg", "relative_intensity": null, "raman_active": true, "kinetic_energy": "O 57%, Na 36%", "motion": "shifts H₂O groups"}, {"frequency_cm-1": 283, "symmetry": "Ag", "relative_intensity": null, "raman_active": true, "kinetic_energy": "O 76%, P 15%", "motion": "shifts HPO₃ groups"}, {"frequency_cm-1": 292, "symmetry": "Au (∥ b)", "relative_intensity": 0, "raman_active": false, "kinetic_energy": "O 81%, P 16%"}, {"frequency_cm-1": 300, "symmetry": "Bu (⊥ b)", "relative_intensity": 0, "raman_active": false, "kinetic_energy": "O 85%"}, {"frequency_cm-1": 301, "symmetry": "Ag", "relative_intensity": null, "raman_active": true, "kinetic_energy": "O 76%", "motion": "shifts H₂O groups"}, {"frequency_cm-1": 320, "symmetry": "Ag", "relative_intensity": null, "raman_active": true, "kinetic_energy": "O 80%"}, {"frequency_cm-1": 337, "symmetry": "Bu (⊥ b)", "relative_intensity": 1, "raman_active": false, "kinetic_energy": "O 66%, Na 23%"}, {"frequency_cm-1": 339, "symmetry": "Bg", "relative_intensity": null, "raman_active": true, "kinetic_energy": "O 61%, Na 32%", "motion": "shifts H₂O groups"}, {"frequency_cm-1": 345, "symmetry": "Au (∥ b)", "relative_intensity": 0, "raman_active": false, "kinetic_energy": "O 84%"}, {"frequency_cm-1": 347, "symmetry": "Ag", "relative_intensity": null, "raman_active": true, "kinetic_energy": "O 82%"}, {"frequency_cm-1": 351, "symmetry": "Au (∥ b)", "relative_intensity": 0, "raman_active": false, "kinetic_energy": "O 83%", "motion": "shifts H₂O groups"}, {"frequency_cm-1": 354, "symmetry": "Bu (⊥ b)", "relative_intensity": 0, "raman_active": false, "kinetic_energy": "O 73%"}, {"frequency_cm-1": 368, "symmetry": "Bg", "relative_intensity": null, "raman_active": true, "kinetic_energy": "O 76%, P 16%"}, {"frequency_cm-1": 447, "symmetry": "Bg", "relative_intensity": null, "raman_active": true, "kinetic_energy": "O 77%, P 16%", "motion": "bends HPO₃ groups"}, {"frequency_cm-1": 451, "symmetry": "Bu (⊥ b)", "relative_intensity": 1, "raman_active": false, "kinetic_energy": "O 81%, P 16%", "motion": "bends HPO₃ groups"}, {"frequency_cm-1": 455, "symmetry": "Au (∥ b)", "relative_intensity": 0, "raman_active": false, "kinetic_energy": "O 83%", "motion": "bends HPO₃ groups"}, {"frequency_cm-1": 457, "symmetry": "Ag", "relative_intensity": null, "raman_active": true, "kinetic_energy": "O 84%", "motion": "bends HPO₃ groups"}, {"frequency_cm-1": 475, "symmetry": "Bu (⊥ b)", "relative_intensity": 2, "raman_active": false, "kinetic_energy": "O 67%, P 25%", "motion": "bends HPO₃ groups"}, {"frequency_cm-1": 476, "symmetry": "Bg", "relative_intensity": null, "raman_active": true, "kinetic_energy": "O 72%, P 19%", "motion": "bends HPO₃ groups"}, {"frequency_cm-1": 484, "symmetry": "Ag", "relative_intensity": null, "raman_active": true, "kinetic_energy": "O 69%, P 23%", "motion": "bends HPO₃ groups"}, {"frequency_cm-1": 484, "symmetry": "Au (∥ b)", "relative_intensity": 0, "raman_active": false, "kinetic_energy": "O 68%, P 22%", "motion": "bends HPO₃ groups"}, {"frequency_cm-1": 500, "symmetry": "Bu (⊥ b)", "relative_intensity": 6, "raman_active": false, "kinetic_energy": "O 58%, P 36%", "motion": "bends HPO₃ groups"}, {"frequency_cm-1": 514, "symmetry": "Bg", "relative_intensity": null, "raman_active": true, "kinetic_energy": "O 40%, H 34%, P 26%", "motion": "bends HPO₃ groups"}, {"frequency_cm-1": 532, "symmetry": "Ag", "relative_intensity": null, "raman_active": true, "kinetic_energy": "H 94%", "motion": "turns H₂O groups"}, {"frequency_cm-1": 548, "symmetry": "Bg", "relative_intensity": null, "raman_active": true, "kinetic_energy": "H 73%, O 17%", "motion": "turns H₂O groups"}, {"frequency_cm-1": 556, "symmetry": "Bu (⊥ b)", "relative_intensity": 2, "raman_active": false, "kinetic_energy": "H 93%", "motion": "turns H₂O groups"}, {"frequency_cm-1": 559, "symmetry": "Au (∥ b)", "relative_intensity": 5, "raman_active": false, "kinetic_energy": "H 89%", "motion": "turns H₂O groups"}, {"frequency_cm-1": 583, "symmetry": "Bu (⊥ b)", "relative_intensity": 0, "raman_active": false, "kinetic_energy": "H 93%", "motion": "turns H₂O groups"}, {"frequency_cm-1": 583, "symmetry": "Au (∥ b)", "relative_intensity": 11, "raman_active": false, "kinetic_energy": "H 93%", "motion": "turns H₂O groups"}, {"frequency_cm-1": 603, "symmetry": "Bg", "relative_intensity": null, "raman_active": true, "kinetic_energy": "H 95%", "motion": "turns H₂O groups"}, {"frequency_cm-1": 608, "symmetry": "Ag", "relative_intensity": null, "raman_active": true, "kinetic_energy": "H 80%", "motion": "turns H₂O groups"}, {"frequency_cm-1": 617, "symmetry": "Ag", "relative_intensity": null, "raman_active": true, "kinetic_energy": "H 95%", "motion": "turns H₂O groups"}, {"frequency_cm-1": 626, "symmetry": "Bg", "relative_intensity": null, "raman_active": true, "kinetic_energy": "H 93%", "motion": "turns H₂O groups"}, {"frequency_cm-1": 630, "symmetry": "Ag", "relative_intensity": null, "raman_active": true, "kinetic_energy": "H 81%", "motion": "turns H₂O groups"}, {"frequency_cm-1": 633, "symmetry": "Au (∥ b)", "relative_intensity": 0, "raman_active": false, "kinetic_energy": "H 61%, P 23%, O 16%", "motion": "turns H₂O groups"}, {"frequency_cm-1": 635, "symmetry": "Bu (⊥ b)", "relative_intensity": 0, "raman_active": false, "kinetic_energy": "H 98%", "motion": "turns H₂O groups"}, {"frequency_cm-1": 640, "symmetry": "Au (∥ b)", "relative_intensity": 0, "raman_active": false, "kinetic_energy": "H 52%, P 26%, O 22%"}, {"frequency_cm-1": 650, "symmetry": "Bg", "relative_intensity": null, "raman_active": true, "kinetic_energy": "H 87%", "motion": "turns H₂O groups"}, {"frequency_cm-1": 656, "symmetry": "Ag", "relative_intensity": null, "raman_active": true, "kinetic_energy": "H 44%, O 29%, P 27%"}, {"frequency_cm-1": 669, "symmetry": "Bu (⊥ b)", "relative_intensity": 0, "raman_active": false, "kinetic_energy": "H 96%", "motion": "turns H₂O groups"}, {"frequency_cm-1": 671, "symmetry": "Au (∥ b)", "relative_intensity": 1, "raman_active": false, "kinetic_energy": "H 96%", "motion": "turns H₂O groups"}, {"frequency_cm-1": 675, "symmetry": "Bu (⊥ b)", "relative_intensity": 6, "raman_active": false, "kinetic_energy": "H 95%", "motion": "turns H₂O groups"}, {"frequency_cm-1": 684, "symmetry": "Bg", "relative_intensity": null, "raman_active": true, "kinetic_energy": "H 93%", "motion": "turns H₂O groups"}, {"frequency_cm-1": 685, "symmetry": "Au (∥ b)", "relative_intensity": 1, "raman_active": false, "kinetic_energy": "H 86%", "motion": "turns H₂O groups"}, {"frequency_cm-1": 698, "symmetry": "Ag", "relative_intensity": null, "raman_active": true, "kinetic_energy": "H 86%", "motion": "turns H₂O groups"}, {"frequency_cm-1": 710, "symmetry": "Bu (⊥ b)", "relative_intensity": 0, "raman_active": false, "kinetic_energy": "H 95%", "motion": "turns H₂O groups"}, {"frequency_cm-1": 715, "symmetry": "Au (∥ b)", "relative_intensity": 0, "raman_active": false, "kinetic_energy": "H 95%", "motion": "turns H₂O groups"}, {"frequency_cm-1": 727, "symmetry": "Bg", "relative_intensity": null, "raman_active": true, "kinetic_energy": "H 95%", "motion": "turns H₂O groups"}, {"frequency_cm-1": 738, "symmetry": "Ag", "relative_intensity": null, "raman_active": true, "kinetic_energy": "H 93%", "motion": "turns H₂O groups"}, {"frequency_cm-1": 765, "symmetry": "Ag", "relative_intensity": null, "raman_active": true, "kinetic_energy": "H 96%", "motion": "turns H₂O groups"}, {"frequency_cm-1": 765, "symmetry": "Bg", "relative_intensity": null, "raman_active": true, "kinetic_energy": "H 96%", "motion": "turns H₂O groups"}, {"frequency_cm-1": 779, "symmetry": "Bu (⊥ b)", "relative_intensity": 6, "raman_active": false, "kinetic_energy": "H 96%", "motion": "turns H₂O groups"}, {"frequency_cm-1": 789, "symmetry": "Bg", "relative_intensity": null, "raman_active": true, "kinetic_energy": "H 93%", "motion": "turns H₂O groups"}, {"frequency_cm-1": 792, "symmetry": "Au (∥ b)", "relative_intensity": 0, "raman_active": false, "kinetic_energy": "H 95%", "motion": "turns H₂O groups"}, {"frequency_cm-1": 793, "symmetry": "Ag", "relative_intensity": null, "raman_active": true, "kinetic_energy": "H 93%", "motion": "turns H₂O groups"}, {"frequency_cm-1": 824, "symmetry": "Bu (⊥ b)", "relative_intensity": 0, "raman_active": false, "kinetic_energy": "H 95%", "motion": "turns H₂O groups"}, {"frequency_cm-1": 824, "symmetry": "Au (∥ b)", "relative_intensity": 3, "raman_active": false, "kinetic_energy": "H 95%", "motion": "turns H₂O groups"}, {"frequency_cm-1": 875, "symmetry": "Bu (⊥ b)", "relative_intensity": 3, "raman_active": false, "kinetic_energy": "O 77%, P 15%", "motion": "stretches P–O"}, {"frequency_cm-1": 876, "symmetry": "Bg", "relative_intensity": null, "raman_active": true, "kinetic_energy": "O 50%, H 40%", "motion": "stretches P–O"}, {"frequency_cm-1": 884, "symmetry": "Ag", "relative_intensity": null, "raman_active": true, "kinetic_energy": "H 88%", "motion": "turns H₂O groups"}, {"frequency_cm-1": 905, "symmetry": "Bg", "relative_intensity": null, "raman_active": true, "kinetic_energy": "H 58%, O 31%", "motion": "turns H₂O groups"}, {"frequency_cm-1": 912, "symmetry": "Au (∥ b)", "relative_intensity": 4, "raman_active": false, "kinetic_energy": "H 77%, O 18%", "motion": "turns H₂O groups"}, {"frequency_cm-1": 927, "symmetry": "Bu (⊥ b)", "relative_intensity": 3, "raman_active": false, "kinetic_energy": "H 87%", "motion": "turns H₂O groups"}, {"frequency_cm-1": 944, "symmetry": "Ag", "relative_intensity": null, "raman_active": true, "kinetic_energy": "O 57%, P 34%", "motion": "stretches P–O"}, {"frequency_cm-1": 951, "symmetry": "Au (∥ b)", "relative_intensity": 2, "raman_active": false, "kinetic_energy": "O 51%, P 30%, H 18%", "motion": "stretches P–O"}, {"frequency_cm-1": 1034, "symmetry": "Bg", "relative_intensity": null, "raman_active": true, "kinetic_energy": "O 48%, H 32%, P 20%", "motion": "stretches P–O symmetrically"}, {"frequency_cm-1": 1039, "symmetry": "Bu (⊥ b)", "relative_intensity": 8, "raman_active": false, "kinetic_energy": "O 66%, P 33%", "motion": "stretches P–O symmetrically"}, {"frequency_cm-1": 1049, "symmetry": "Bu (⊥ b)", "relative_intensity": 5, "raman_active": false, "kinetic_energy": "H 96%", "motion": "bends HPO₃ groups"}, {"frequency_cm-1": 1068, "symmetry": "Bg", "relative_intensity": null, "raman_active": true, "kinetic_energy": "H 63%, O 25%"}, {"frequency_cm-1": 1069, "symmetry": "Ag", "relative_intensity": null, "raman_active": true, "kinetic_energy": "O 44%, H 41%, P 15%", "motion": "stretches P–O symmetrically"}, {"frequency_cm-1": 1072, "symmetry": "Au (∥ b)", "relative_intensity": 3, "raman_active": false, "kinetic_energy": "H 52%, O 33%, P 15%"}, {"frequency_cm-1": 1096, "symmetry": "Ag", "relative_intensity": null, "raman_active": true, "kinetic_energy": "H 54%, O 31%, P 16%"}, {"frequency_cm-1": 1098, "symmetry": "Au (∥ b)", "relative_intensity": 5, "raman_active": false, "kinetic_energy": "H 45%, O 39%, P 17%"}, {"frequency_cm-1": 1145, "symmetry": "Au (∥ b)", "relative_intensity": 6, "raman_active": false, "kinetic_energy": "O 55%, P 41%", "motion": "stretches P–O antisymmetrically"}, {"frequency_cm-1": 1146, "symmetry": "Bu (⊥ b)", "relative_intensity": 13, "raman_active": false, "kinetic_energy": "O 55%, P 42%", "motion": "stretches P–O antisymmetrically"}, {"frequency_cm-1": 1152, "symmetry": "Ag", "relative_intensity": null, "raman_active": true, "kinetic_energy": "O 54%, P 41%", "motion": "stretches P–O antisymmetrically"}, {"frequency_cm-1": 1161, "symmetry": "Bg", "relative_intensity": null, "raman_active": true, "kinetic_energy": "O 55%, P 41%", "motion": "stretches P–O antisymmetrically"}, {"frequency_cm-1": 1338, "symmetry": "Ag", "relative_intensity": null, "raman_active": true, "kinetic_energy": "H 92%", "motion": "bends HPO₃ groups"}, {"frequency_cm-1": 1339, "symmetry": "Au (∥ b)", "relative_intensity": 0, "raman_active": false, "kinetic_energy": "H 92%", "motion": "bends HPO₃ groups"}, {"frequency_cm-1": 1340, "symmetry": "Bu (⊥ b)", "relative_intensity": 5, "raman_active": false, "kinetic_energy": "H 92%", "motion": "bends HPO₃ groups"}, {"frequency_cm-1": 1340, "symmetry": "Bg", "relative_intensity": null, "raman_active": true, "kinetic_energy": "H 92%", "motion": "bends HPO₃ groups"}, {"frequency_cm-1": 1624, "symmetry": "Bu (⊥ b)", "relative_intensity": 2, "raman_active": false, "kinetic_energy": "H 94%", "motion": "bends H₂O groups"}, {"frequency_cm-1": 1635, "symmetry": "Au (∥ b)", "relative_intensity": 2, "raman_active": false, "kinetic_energy": "H 94%", "motion": "bends H₂O groups"}, {"frequency_cm-1": 1656, "symmetry": "Bu (⊥ b)", "relative_intensity": 4, "raman_active": false, "kinetic_energy": "H 94%", "motion": "bends H₂O groups"}, {"frequency_cm-1": 1660, "symmetry": "Au (∥ b)", "relative_intensity": 0, "raman_active": false, "kinetic_energy": "H 94%", "motion": "bends H₂O groups"}, {"frequency_cm-1": 1662, "symmetry": "Bg", "relative_intensity": null, "raman_active": true, "kinetic_energy": "H 94%", "motion": "bends H₂O groups"}, {"frequency_cm-1": 1663, "symmetry": "Ag", "relative_intensity": null, "raman_active": true, "kinetic_energy": "H 94%", "motion": "bends H₂O groups"}, {"frequency_cm-1": 1665, "symmetry": "Bu (⊥ b)", "relative_intensity": 0, "raman_active": false, "kinetic_energy": "H 94%", "motion": "bends H₂O groups"}, {"frequency_cm-1": 1667, "symmetry": "Au (∥ b)", "relative_intensity": 0, "raman_active": false, "kinetic_energy": "H 94%", "motion": "bends H₂O groups"}, {"frequency_cm-1": 1699, "symmetry": "Bg", "relative_intensity": null, "raman_active": true, "kinetic_energy": "H 94%", "motion": "bends H₂O groups"}, {"frequency_cm-1": 1706, "symmetry": "Ag", "relative_intensity": null, "raman_active": true, "kinetic_energy": "H 94%", "motion": "bends H₂O groups"}, {"frequency_cm-1": 1725, "symmetry": "Bg", "relative_intensity": null, "raman_active": true, "kinetic_energy": "H 94%", "motion": "bends H₂O groups"}, {"frequency_cm-1": 1727, "symmetry": "Ag", "relative_intensity": null, "raman_active": true, "kinetic_energy": "H 94%", "motion": "bends H₂O groups"}, {"frequency_cm-1": 2659, "symmetry": "Bu (⊥ b)", "relative_intensity": 16, "raman_active": false, "kinetic_energy": "H 93%", "motion": "stretches O–H"}, {"frequency_cm-1": 2675, "symmetry": "Bg", "relative_intensity": null, "raman_active": true, "kinetic_energy": "H 93%", "motion": "stretches O–H"}, {"frequency_cm-1": 2676, "symmetry": "Au (∥ b)", "relative_intensity": 100, "raman_active": false, "kinetic_energy": "H 93%", "motion": "stretches O–H"}, {"frequency_cm-1": 2678, "symmetry": "Ag", "relative_intensity": null, "raman_active": true, "kinetic_energy": "H 93%", "motion": "stretches O–H"}, {"frequency_cm-1": 3235, "symmetry": "Bg", "relative_intensity": null, "raman_active": true, "kinetic_energy": "H 93%", "motion": "stretches O–H"}, {"frequency_cm-1": 3237, "symmetry": "Ag", "relative_intensity": null, "raman_active": true, "kinetic_energy": "H 93%", "motion": "stretches O–H"}, {"frequency_cm-1": 3247, "symmetry": "Bu (⊥ b)", "relative_intensity": 11, "raman_active": false, "kinetic_energy": "H 94%", "motion": "stretches O–H"}, {"frequency_cm-1": 3254, "symmetry": "Au (∥ b)", "relative_intensity": 22, "raman_active": false, "kinetic_energy": "H 94%", "motion": "stretches O–H"}, {"frequency_cm-1": 3371, "symmetry": "Bg", "relative_intensity": null, "raman_active": true, "kinetic_energy": "H 93%", "motion": "stretches O–H"}, {"frequency_cm-1": 3372, "symmetry": "Ag", "relative_intensity": null, "raman_active": true, "kinetic_energy": "H 93%", "motion": "stretches O–H"}, {"frequency_cm-1": 3385, "symmetry": "Bu (⊥ b)", "relative_intensity": 29, "raman_active": false, "kinetic_energy": "H 95%", "motion": "stretches O–H"}, {"frequency_cm-1": 3391, "symmetry": "Au (∥ b)", "relative_intensity": 0, "raman_active": false, "kinetic_energy": "H 95%", "motion": "stretches O–H"}, {"frequency_cm-1": 3445, "symmetry": "Bg", "relative_intensity": null, "raman_active": true, "kinetic_energy": "H 94%", "motion": "stretches O–H"}, {"frequency_cm-1": 3446, "symmetry": "Ag", "relative_intensity": null, "raman_active": true, "kinetic_energy": "H 94%", "motion": "stretches O–H"}, {"frequency_cm-1": 3458, "symmetry": "Bu (⊥ b)", "relative_intensity": 28, "raman_active": false, "kinetic_energy": "H 94%", "motion": "stretches O–H"}, {"frequency_cm-1": 3460, "symmetry": "Au (∥ b)", "relative_intensity": 0, "raman_active": false, "kinetic_energy": "H 93%", "motion": "stretches O–H"}, {"frequency_cm-1": 3460, "symmetry": "Bg", "relative_intensity": null, "raman_active": true, "kinetic_energy": "H 95%", "motion": "stretches O–H"}, {"frequency_cm-1": 3465, "symmetry": "Ag", "relative_intensity": null, "raman_active": true, "kinetic_energy": "H 95%", "motion": "stretches O–H"}, {"frequency_cm-1": 3473, "symmetry": "Bu (⊥ b)", "relative_intensity": 35, "raman_active": false, "kinetic_energy": "H 93%", "motion": "stretches O–H"}, {"frequency_cm-1": 3501, "symmetry": "Au (∥ b)", "relative_intensity": 22, "raman_active": false, "kinetic_energy": "H 93%", "motion": "stretches O–H"}, {"frequency_cm-1": 3540, "symmetry": "Bu (⊥ b)", "relative_intensity": 6, "raman_active": false, "kinetic_energy": "H 96%", "motion": "stretches O–H symmetrically"}, {"frequency_cm-1": 3544, "symmetry": "Bg", "relative_intensity": null, "raman_active": true, "kinetic_energy": "H 96%", "motion": "stretches O–H symmetrically"}, {"frequency_cm-1": 3545, "symmetry": "Au (∥ b)", "relative_intensity": 0, "raman_active": false, "kinetic_energy": "H 95%", "motion": "stretches O–H"}, {"frequency_cm-1": 3546, "symmetry": "Ag", "relative_intensity": null, "raman_active": true, "kinetic_energy": "H 96%", "motion": "stretches O–H"}, {"frequency_cm-1": 3602, "symmetry": "Bg", "relative_intensity": null, "raman_active": true, "kinetic_energy": "H 93%", "motion": "stretches O–H antisymmetrically"}, {"frequency_cm-1": 3606, "symmetry": "Ag", "relative_intensity": null, "raman_active": true, "kinetic_energy": "H 93%", "motion": "stretches O–H antisymmetrically"}, {"frequency_cm-1": 3608, "symmetry": "Bu (⊥ b)", "relative_intensity": 36, "raman_active": false, "kinetic_energy": "H 93%", "motion": "stretches O–H antisymmetrically"}, {"frequency_cm-1": 3626, "symmetry": "Au (∥ b)", "relative_intensity": 0, "raman_active": false, "kinetic_energy": "H 93%", "motion": "stretches O–H antisymmetrically"}]}, "structure": {"cell": {"a": 13.874, "b": 6.867, "c": 12.39, "beta": 115.31}, "sites": [["Na", "8f", 0.2389, 0.1174, 0.2367], ["H", "8f", 0.0076, 0.0206, 0.8886], ["H", "8f", 0.0281, 0.321, 0.6405], ["H", "8f", 0.0615, 0.1567, 1.0005], ["H", "8f", 0.1684, 0.223, 0.5456], ["H", "8f", 0.1744, 0.1321, 0.8981], ["H", "8f", 0.2064, 0.4284, 0.0499], ["H", "8f", 0.2197, 0.3718, 0.4046], ["P", "8f", 0.002, 0.3707, 0.1625], ["O", "8f", 0.0458, 0.1459, 0.9157], ["O", "8f", 0.0599, 0.1927, 0.1485], ["O", "8f", 0.0731, 0.4436, 0.6718], ["O", "8f", 0.11, 0.4007, 0.4329], ["O", "8f", 0.2175, 0.1438, 0.612], ["O", "8f", 0.2357, 0.1247, 0.8791]], "relaxed_in": "r²SCAN+rVV10", "starting_structure": "a measured one from the Crystallography Open Database"}, "ground_state": {"method": "r²SCAN+rVV10", "program": "dft", "energy_above_hull_meV_per_atom": 22, "magnetic_order": "none"}, "notes_on_the_results": {"notes": ["The Born charges, as means over directions and each element's atoms, are 1.09 for Na, 0.62 for H, 2.60 for P and −1.33 for O. A line's dipole needn't follow from the mean Born charges, since their principal values run from 0.26 to 1.84 for H and from −2.56 to −0.81 for O.", "A proton lies in a short hydrogen bond, which harmonic vibrations describe poorly.", "The remaining notes are on the crystal's structure and ground state.", "Its volume ends 5% smaller than in the measured structure from which it began. The calculation leaves out thermal and zero-point expansion."]}, "run_times": {"this_property": ["r²SCAN+rVV10 finite-difference Γ-point phonons with their ground state (60 atoms, 25 k-points): 17 min on 16 vCPUs (Intel Xeon).", "r²SCAN DFPT permittivity and Born charges with their ground state (60 atoms, 25 k-points, further k-points of its own for the field's response): 38 s on 16 vCPUs (Intel Xeon).", "Together these used 4.7 vCPU-hours."]}}